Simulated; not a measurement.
{"formula": "C36H36Fe2O2S2Sn", "space_group": "P1", "property": "Mössbauer parameters", "of": {"nucleus": "57Fe"}, "method": {"name": "r²SCAN+rVV10", "program": "dft", "known_error": "In our tests its isomer shifts missed 37 measured ones by 0.07 mm/s on average, and its splittings were typically a quarter off, but far more in FeSi, FeP and FeSe and where d orbitals are nearly degenerate."}, "notes": ["The parameters are for atoms at rest. Velocities are for the γ ray of 14.41 keV. The splitting has the sign of eQVzz, for the excited level's tabulated quadrupole moment Q of +160 mb (Stone, IAEA, INDC(NDS)-0833, 2021). A site's number counts its element's sites in the structure's order.", "The isomer shift is against α-iron, at room temperature, from the density at the nucleus by a straight line that is fitted to the measured shifts of 37 sites.", "Spin–orbit coupling is left out, which can move the gradients at and beside Sn. In our tests it moved some heavy elements' by next to nothing, and Bi's in Bi₂Se₃ by over half.", "The remaining notes are on the crystal's structure and ground state.", "In a crystal of molecules, the gap in r²SCAN+rVV10 was typically 35 to 45% narrower than by G₀W₀ in our tests."], "structure": {"cell": {"a": 7.497, "b": 10.729, "c": 10.691, "alpha": 64.36, "beta": 83.87, "gamma": 76.55}, "sites": [["Fe", "1a", -0.007, 0.0041, -0.0013], ["Fe", "1a", 0.3901, 0.1693, 0.3728], ["Sn", "1a", 0.1798, 0.2353, 0.681], ["H", "1a", 0.009, 0.1982, 0.4086], ["H", "1a", 0.1229, 0.5743, 0.8835], ["H", "1a", 0.1021, 0.7131, 0.0744], ["H", "1a", 0.1437, 0.378, 0.1713], ["H", "1a", 0.1693, 0.4653, 0.731], ["H", "1a", 0.188, 0.3123, 0.8911], ["H", "1a", 0.2218, 0.9374, 0.4774], ["H", "1a", 0.2555, 0.8307, 0.204], ["H", "1a", 0.3207, 0.0775, 0.0141], ["H", "1a", 0.3294, 0.593, 0.5651], ["H", "1a", 0.3846, 0.3483, 0.7836], ["H", "1a", 0.4365, 0.2253, 0.092], ["H", "1a", 0.4469, 0.5155, 0.9027], ["H", "1a", 0.4266, 0.5202, 0.0661], ["H", "1a", 0.4812, 0.9548, 0.2812], ["H", "1a", 0.462, 0.7803, 0.8978], ["H", "1a", 0.5061, 0.9735, 0.6335], ["H", "1a", 0.5496, 0.6917, 0.633], ["H", "1a", 0.5905, 0.3848, 0.0399], ["H", "1a", 0.6835, 0.3072, 0.2642], ["H", "1a", 0.6824, 0.5761, 0.2265], ["H", "1a", 0.6772, 0.1223, 0.8299], ["H", "1a", 0.6746, 0.892, 0.0743], ["H", "1a", 0.6863, 0.9352, 0.8028], ["H", "1a", 0.7562, 0.0278, 0.4254], ["H", "1a", 0.8249, 0.8024, 0.5682], ["H", "1a", 0.8151, 0.3552, 0.6451], ["H", "1a", 0.8451, 0.2966, 0.8701], ["H", "1a", 0.8409, 0.9279, 0.2636], ["H", "1a", 0.8589, 0.1988, 0.6173], ["H", "1a", 0.8988, 0.4173, 0.9866], ["H", "1a", 0.905, 0.6708, 0.2975], ["H", "1a", 0.9159, 0.3583, 0.4876], ["H", "1a", 0.9685, 0.6365, 0.6065], ["H", "1a", 0.9507, 0.1749, 0.1389], ["H", "1a", 0.9864, 0.7736, 0.443], ["C", "1a", 0.1236, 0.1701, 0.3491], ["C", "1a", 0.1329, 0.9083, 0.8826], ["C", "1a", 0.1475, 0.8121, 0.0269], ["C", "1a", 0.1951, 0.2652, 0.2234], ["C", "1a", 0.2056, 0.0302, 0.8584], ["C", "1a", 0.237, 0.355, 0.784], ["C", "1a", 0.2338, 0.0318, 0.3846], ["C", "1a", 0.2304, 0.8732, 0.094], ["C", "1a", 0.2654, 0.0051, 0.9918], ["C", "1a", 0.3497, 0.1849, 0.1814], ["C", "1a", 0.3731, 0.0411, 0.2812], ["C", "1a", 0.3998, 0.2074, 0.5436], ["C", "1a", 0.4573, 0.6076, 0.5088], ["C", "1a", 0.4593, 0.3146, 0.4201], ["C", "1a", 0.4984, 0.5712, 0.3977], ["C", "1a", 0.5204, 0.0771, 0.5566], ["C", "1a", 0.5252, 0.4964, 0.9923], ["C", "1a", 0.5821, 0.6632, 0.546], ["C", "1a", 0.6116, 0.2528, 0.3584], ["C", "1a", 0.6067, 0.7346, 0.8977], ["C", "1a", 0.6506, 0.1049, 0.4451], ["C", "1a", 0.6554, 0.5986, 0.3175], ["C", "1a", 0.6641, 0.5879, 0.9467], ["C", "1a", 0.7314, 0.1038, 0.9275], ["C", "1a", 0.7471, 0.6824, 0.4733], ["C", "1a", 0.7297, 0.9829, 0.0564], ["C", "1a", 0.7321, 0.8216, 0.8438], ["C", "1a", 0.7792, 0.6534, 0.3563], ["C", "1a", 0.8204, 0.1969, 0.9486], ["C", "1a", 0.8169, 1.0023, 0.1569], ["C", "1a", 0.8515, 0.531, 0.946], ["C", "1a", 0.8736, 0.1342, 0.0906], ["C", "1a", 0.8884, 0.728, 0.5238], ["C", "1a", 0.9093, 0.2929, 0.5983], ["C", "1a", 0.9168, 0.7629, 0.8382], ["C", "1a", 0.9784, 0.6177, 0.8905], ["O", "1a", 0.1767, 0.4963, 0.444], ["O", "1a", 0.2386, 0.7853, 0.7138], ["S", "1a", 0.0725, 0.8764, 0.7457], ["S", "1a", 0.3418, 0.4943, 0.3516]], "relaxed_in": "r²SCAN+rVV10", "starting_structure": "a measured one from the Crystallography Open Database"}, "values": {"sites": {"Fe1": {"isomer_shift_mm_per_s": 0.41, "quadrupole_splitting_mm_per_s": 1.92, "Vzz_1e21_V_per_m2": 11.5, "asymmetry": 0.11, "Vzz_axis": "at 34° to its shortest bond (to C)"}, "Fe2": {"isomer_shift_mm_per_s": 0.41, "quadrupole_splitting_mm_per_s": 1.92, "Vzz_1e21_V_per_m2": 11.5, "asymmetry": 0.06, "Vzz_axis": "at 33° to its shortest bond (to C)"}}, "mean_isomer_shift_mm_per_s": 0.41}, "ground_state": {"method": "r²SCAN+rVV10", "program": "dft", "energy_above_hull_meV_per_atom": 241, "magnetic_order": "none"}, "notes_on_the_results": {"notes": ["By Löwdin's projections, Fe1's d orbitals hold 6.87 electrons, and dxy + dx²−y² − (dxz + dyz)/2 − dz² is +0.63, with z along the axis of Vzz; Fe2's d orbitals hold 6.87 electrons, and dxy + dx²−y² − (dxz + dyz)/2 − dz² is +0.63, with z along the axis of Vzz. These counts move charge from anions to cations, so they compare only between sites with like neighbours, and to about 0.03 electron. A positive imbalance makes Vzz more positive, but uneven p orbitals, which aren't counted, often outweigh it."]}, "run_times": {"this_property": ["r²SCAN+rVV10 single point with electric field gradients (79 atoms, 60 k-points): 2.2 min on 16 vCPUs (Intel Xeon).", "r²SCAN+rVV10 single point (79 atoms, 60 k-points): 97 s on 16 vCPUs (AMD EPYC).", "Together these used 62 vCPU-minutes."]}}